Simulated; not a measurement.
{"series": "Responses to fields and strains: HfO2 with n Mg on cation sites and n anion vacancies, in a cell of 32 formula units, stress-free", "what_changes": "the number n", "about": "These values are gathered from the members' own records, and the series may have further members that aren't given here. A pair of members is compared in the methods that have both. The methods disagree on it if two put it in opposite orders, each by more than any stated margin, and it's otherwise too close to tell if one is within that margin. Signs are counted likewise. A percentage is null where the mean size is within the margin. Agreement between methods doesn't show that they're right.", "quantities": [{"quantity": "the polar phase's mean static permittivity", "methods_and_checks": ["DFT, for one domain at 0 K, from structures that the learned potential PET-MAD proposed. Each functional has its own relaxations. Against measurements, the static permittivity of stress-free cells in r²SCAN+rVV10 had errors of −31 to +145% (8 values) in HfO2 and its alloys and −11 to +27% (6 values) in ZrO2 and its alloys."], "members": [{"member": "n = 0 (Hf32O64)", "r²SCAN+rVV10": 20.9, "r²SCAN": 21.6, "PBEsol": 22.3, "LDA": 21.1, "HSE06": 20.8}, {"member": "n = 1 (Hf31MgO63)", "r²SCAN+rVV10": 20.7, "r²SCAN": 21.4, "PBEsol": 22.0, "LDA": 20.9, "HSE06": 20.6}, {"member": "n = 2 (Hf30Mg2O62)", "r²SCAN+rVV10": 20.6, "r²SCAN": 21.1, "PBEsol": 21.9, "LDA": 20.9, "HSE06": 20.4}, {"member": "n = 3 (Hf29Mg3O61)", "r²SCAN+rVV10": 22.0, "r²SCAN": 22.2, "PBEsol": 23.5, "LDA": 24.9, "HSE06": 21.7}], "agreement": {"margin": 0.2, "all methods": {"on_each_member's_sign": {"agree": 4, "disagree": 0}, "on_each_pair's_order": {"agree": 3, "disagree": 0, "too_close_to_tell": 3}}, "r²SCAN against r²SCAN+rVV10": {"on_each_member's_sign": {"agree": 4, "disagree": 0}, "on_each_pair's_order": {"agree": 4, "disagree": 0, "too_close_to_tell": 2}, "mean_difference": 0.525, "mean_absolute_difference_as_percent_of_the_mean_size": 2.5, "mean_absolute_difference_in_changes_between_members_as_percent_of_their_mean_size": 38.6}, "PBEsol against r²SCAN+rVV10": {"on_each_member's_sign": {"agree": 4, "disagree": 0}, "on_each_pair's_order": {"agree": 4, "disagree": 0, "too_close_to_tell": 2}, "mean_difference": 1.38, "mean_absolute_difference_as_percent_of_the_mean_size": 6.5, "mean_absolute_difference_in_changes_between_members_as_percent_of_their_mean_size": 15.9}, "LDA against r²SCAN+rVV10": {"on_each_member's_sign": {"agree": 4, "disagree": 0}, "on_each_pair's_order": {"agree": 3, "disagree": 0, "too_close_to_tell": 3}, "mean_difference": 0.9, "mean_absolute_difference_as_percent_of_the_mean_size": 4.3, "mean_absolute_difference_in_changes_between_members_as_percent_of_their_mean_size": 186.4}, "HSE06 against r²SCAN+rVV10": {"on_each_member's_sign": {"agree": 4, "disagree": 0}, "on_each_pair's_order": {"agree": 4, "disagree": 0, "too_close_to_tell": 2}, "mean_difference": -0.175, "mean_absolute_difference_as_percent_of_the_mean_size": 0.8, "mean_absolute_difference_in_changes_between_members_as_percent_of_their_mean_size": 15.9}}}, {"quantity": "the polar phase's e33, in C/m²", "methods_and_checks": ["DFT, for one domain at 0 K, from structures that the learned potential PET-MAD proposed. Each functional has its own relaxations. Signs are for an axis along the polarisation, as counted from the fluorite structure. This quantity wasn't checked against measurements in HfO2 or ZrO2."], "members": [{"member": "n = 0 (Hf32O64)", "r²SCAN+rVV10": -1.4, "r²SCAN": -1.27, "PBEsol": -1.34, "LDA": -1.47, "HSE06": -1.3}, {"member": "n = 1 (Hf31MgO63)", "r²SCAN+rVV10": -1.25, "r²SCAN": -1.15, "PBEsol": -1.2, "LDA": -1.33, "HSE06": -1.18}, {"member": "n = 2 (Hf30Mg2O62)", "r²SCAN": -0.77, "PBEsol": -0.82, "LDA": -0.93, "HSE06": -0.78}, {"member": "n = 3 (Hf29Mg3O61)", "r²SCAN": -0.8, "PBEsol": -0.9, "LDA": -1.23, "HSE06": -0.71}]}, {"quantity": "the polar phase's d33 with its plane clamped, in pm/V", "methods_and_checks": ["DFT, for one domain at 0 K, from structures that the learned potential PET-MAD proposed. Each functional has its own relaxations. Signs are for an axis along the polarisation, as counted from the fluorite structure. This quantity wasn't checked against measurements in HfO2 or ZrO2."], "members": [{"member": "n = 0 (Hf32O64)", "r²SCAN+rVV10": -3.42, "r²SCAN": -3.1, "PBEsol": -3.42, "LDA": -3.64, "HSE06": -3.11}, {"member": "n = 1 (Hf31MgO63)", "r²SCAN+rVV10": -3.11, "r²SCAN": -2.87, "PBEsol": -3.13, "LDA": -3.32, "HSE06": -2.92}, {"member": "n = 2 (Hf30Mg2O62)", "r²SCAN": -1.9, "PBEsol": -2.13, "LDA": -2.29, "HSE06": -1.91}, {"member": "n = 3 (Hf29Mg3O61)", "note": "Its own record lists a doubt. The polar phase's softest strain has a modulus of 56 GPa in r²SCAN+rVV10, 58 GPa in r²SCAN, 52 GPa in PBEsol, 21 GPa in LDA and 56 GPa in HSE06, so the constants d that involve it are uncertain.", "r²SCAN": -1.96, "PBEsol": -2.3, "LDA": -2.98, "HSE06": -1.67}]}, {"quantity": "the tetragonal phase's mean static permittivity", "methods_and_checks": ["DFT, for one domain at 0 K, from structures that the learned potential PET-MAD proposed. Each functional has its own relaxations. Against measurements, the static permittivity of stress-free cells in r²SCAN+rVV10 had errors of −31 to +145% (8 values) in HfO2 and its alloys and −11 to +27% (6 values) in ZrO2 and its alloys."], "members": [{"member": "n = 0 (Hf32O64)", "r²SCAN+rVV10": 79.6, "r²SCAN": 122.1, "PBEsol": 85.4, "LDA": 56.2, "HSE06": 81.3}, {"member": "n = 1 (Hf31MgO63)", "note": "In r²SCAN+rVV10, PBEsol and HSE06 the tetragonal cell has distorted with the cell's own period, and only 66 to 77% of the Hf and Zr that could have eight bonds keep them. That can halve its permittivity. The other methods are in a less distorted form. In r²SCAN+rVV10 the tetragonal cell would deform if it were wholly free, so its permittivity is only that of a held cell. The other methods weren't tested for that. The tetragonal phase's ions don't respond linearly to fields of ±1 MV/cm in r²SCAN+rVV10, so its linear values may hold only for much smaller ones.", "LDA": 58.6, "HSE06": 53.3}, {"member": "n = 2 (Hf30Mg2O62)", "note": "In every method the tetragonal cell has distorted with the cell's own period, and only 53% of the Hf and Zr that could have eight bonds keep them. That can halve its permittivity.", "r²SCAN+rVV10": 33.8, "r²SCAN": 40.0, "PBEsol": 38.9, "LDA": 30.0, "HSE06": 36.6}, {"member": "n = 3 (Hf29Mg3O61)", "note": "In r²SCAN+rVV10 it's nearer to the cubic phase than to the tetragonal one. In every method the tetragonal cell has distorted with the cell's own period, and only 28 to 33% of the Hf and Zr that could have eight bonds keep them. That can halve its permittivity.", "r²SCAN+rVV10": 25.5, "r²SCAN": 28.0, "PBEsol": 27.3, "LDA": 25.6, "HSE06": 28.0}]}, {"quantity": "the monoclinic phase's mean static permittivity", "methods_and_checks": ["DFT, for one domain at 0 K, from structures that the learned potential PET-MAD proposed. Each functional has its own relaxations. Against measurements, the static permittivity of stress-free cells in r²SCAN+rVV10 had errors of −31 to +145% (8 values) in HfO2 and its alloys and −11 to +27% (6 values) in ZrO2 and its alloys."], "members": [{"member": "n = 0 (Hf32O64)", "r²SCAN+rVV10": 17.3, "r²SCAN": 17.6, "PBEsol": 18.2, "LDA": 17.5, "HSE06": 17.0}, {"member": "n = 1 (Hf31MgO63)", "r²SCAN+rVV10": 17.0, "r²SCAN": 17.3, "PBEsol": 17.9, "LDA": 17.1, "HSE06": 16.7}, {"member": "n = 2 (Hf30Mg2O62)", "r²SCAN+rVV10": 16.5, "r²SCAN": 16.9, "PBEsol": 17.4, "LDA": 16.6, "HSE06": 16.3}, {"member": "n = 3 (Hf29Mg3O61)", "r²SCAN+rVV10": 16.2, "r²SCAN": 16.5, "PBEsol": 17.1, "LDA": 16.3, "HSE06": 16.0}], "agreement": {"margin": 0.2, "all methods": {"on_each_member's_sign": {"agree": 4, "disagree": 0}, "on_each_pair's_order": {"agree": 6, "disagree": 0}}, "r²SCAN against r²SCAN+rVV10": {"on_each_member's_sign": {"agree": 4, "disagree": 0}, "on_each_pair's_order": {"agree": 6, "disagree": 0}, "mean_difference": 0.325, "mean_absolute_difference_as_percent_of_the_mean_size": 1.9, "mean_absolute_difference_in_changes_between_members_as_percent_of_their_mean_size": 7.9}, "PBEsol against r²SCAN+rVV10": {"on_each_member's_sign": {"agree": 4, "disagree": 0}, "on_each_pair's_order": {"agree": 6, "disagree": 0}, "mean_difference": 0.9, "mean_absolute_difference_as_percent_of_the_mean_size": 5.4, "mean_absolute_difference_in_changes_between_members_as_percent_of_their_mean_size": 0.0}, "LDA against r²SCAN+rVV10": {"on_each_member's_sign": {"agree": 4, "disagree": 0}, "on_each_pair's_order": {"agree": 6, "disagree": 0}, "mean_difference": 0.125, "mean_absolute_difference_as_percent_of_the_mean_size": 0.7, "mean_absolute_difference_in_changes_between_members_as_percent_of_their_mean_size": 7.9}, "HSE06 against r²SCAN+rVV10": {"on_each_member's_sign": {"agree": 4, "disagree": 0}, "on_each_pair's_order": {"agree": 6, "disagree": 0}, "mean_difference": -0.25, "mean_absolute_difference_as_percent_of_the_mean_size": 1.5, "mean_absolute_difference_in_changes_between_members_as_percent_of_their_mean_size": 10.5}}}]}